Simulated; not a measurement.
{"formula": "Ag6CrF12", "space_group": "R-3", "property": "phonon spectrum", "method": {"name": "harmonic phonons by finite displacements in r²SCAN", "program": "The DFT code for the forces and phonopy 4.13 for the interpolation, with our own scripts for the force constants and sums", "known_error": "In our tests on crystals that r²SCAN makes magnetic metals, the highest optical frequency at Γ, without any longitudinal shift, was typically 4% from the measured one and at worst 19% (12 crystals), but it gave a stable ferromagnet (hcp Co) a large imaginary mode in two programs."}, "notes": ["The force constants are from frozen waves at 4 distinct wavevectors, on a superlattice that is at least 13 Å across. The softest waves were calculated again with more k-points.", "The electrons are smeared by 0.15 eV, which weakens any anomaly that comes from the Fermi surface.", "The sums over the modes are given whether or not the crystal survives to each temperature, and leave out anharmonicity, thermal expansion, the electrons' part and the spins' part.", "The forces are those of its calculated ferrimagnetic order at 0 K.", "The k-points can move a metal's low modes far: in our tests a denser mesh raised one by half in one metal, and made a large imaginary one real in another.", "An instability that the Fermi surface causes between the calculated wavevectors could be missed, as could a weak one to a uniform strain.", "The Debye temperature is that of a Debye spectrum with the same mean frequency, and can lie far from the usual one, which rests on the sound waves.", "The dispersion's lines are in the reciprocal axes of the conventional cell, and run from Γ up to the wave that doubles the primitive cell. A point with * is interpolated, which is least sure for the lowest branches, and can make a real mode imaginary.", "Wavevectors q are in the reciprocal axes of the conventional cell. After ≡ comes the shortest equivalent one.", "The remaining notes are on the crystal's structure and ground state.", "Without a U, r²SCAN can turn an insulating oxide or halide with moments into a metal.", "r²SCAN can give a metal moments that are too large, or that the real one lacks, and can choose the wrong order."], "caution": "Some of these results are doubtful; see the notes after them.", "values": {"has_imaginary_modes": false, "highest_frequency_cm-1": 524, "optical_frequencies_at_gamma_cm-1": [53, 55, 59, 59, 66, 66, 70, 79, 79, 80, 80, 82, 90, 90, 105, 110, 117, 117, 131, 131, 131, 131, 135, 139, 160, 160, 168, 189, 194, 194, 211, 230, 230, 236, 236, 246, 259, 259, 272, 273, 283, 319, 319, 320, 320, 357, 357, 394, 436, 436, 444, 503, 513, 513], "frequencies_at_zone_boundary_cm-1": {"q = (0, 0, 3/2) ≡ (0, 1, 1/2)": [28, 39, 39, 45, 45, 47, 62, 62, 70, 73, 73, 73, 76, 88, 88, 103, 103, 112, 113, 113, 119, 126, 133, 133, 143, 143, 150, 166, 166, 168, 192, 192, 203, 204, 204, 222, 226, 236, 236, 256, 256, 263, 277, 299, 321, 321, 326, 326, 362, 362, 397, 423, 423, 445, 522, 523, 523], "q = (1/2, 0, 1/2)": [32, 35, 35, 42, 48, 58, 64, 64, 73, 73, 73, 78, 82, 83, 86, 89, 93, 101, 112, 113, 118, 125, 126, 127, 132, 150, 152, 159, 165, 166, 192, 196, 198, 209, 218, 224, 227, 234, 253, 256, 260, 266, 277, 284, 308, 319, 321, 322, 367, 373, 385, 427, 438, 444, 505, 513, 523], "q = (0, 1/2, 1)": [33, 37, 42, 47, 51, 53, 54, 62, 66, 68, 77, 82, 86, 88, 91, 93, 105, 106, 107, 116, 121, 125, 129, 133, 140, 143, 154, 154, 160, 161, 192, 197, 202, 206, 213, 220, 227, 239, 245, 256, 258, 265, 278, 290, 315, 319, 320, 322, 363, 379, 385, 422, 433, 445, 508, 522, 524]}, "dispersion_cm-1": {"(ζ, 0, 0)": {"ζ = 0": [0, 0, 0, 53, 55, 59, 59, 66, 66, 70, 79, 79, 80, 80, 82, 90, 90, 105, 110, 117, 117, 131, 131, 131, 131, 135, 139, 160, 160, 168, 189, 194, 194, 211, 230, 230, 236, 236, 246, 259, 259, 272, 273, 283, 319, 319, 320, 320, 357, 357, 394, 436, 436, 444, 503, 513, 513], "ζ = 3/4*": [34, 35, 39, 43, 48, 55, 60, 65, 68, 69, 77, 81, 82, 86, 91, 96, 101, 108, 111, 113, 118, 127, 132, 136, 139, 144, 151, 156, 160, 163, 192, 196, 200, 207, 214, 221, 229, 233, 243, 256, 259, 265, 278, 292, 316, 320, 321, 323, 364, 366, 393, 425, 431, 443, 514, 518, 523], "ζ = 3/2": [33, 37, 42, 47, 51, 53, 54, 62, 66, 68, 77, 82, 86, 88, 91, 93, 105, 106, 107, 116, 121, 125, 129, 133, 140, 143, 154, 154, 160, 161, 192, 197, 202, 206, 213, 220, 227, 239, 245, 256, 258, 265, 278, 290, 315, 319, 320, 322, 363, 379, 385, 422, 433, 445, 508, 522, 524]}, "(ζ, ζ, 0)": {"ζ = 0": [0, 0, 0, 53, 55, 59, 59, 66, 66, 70, 79, 79, 80, 80, 82, 90, 90, 105, 110, 117, 117, 131, 131, 131, 131, 135, 139, 160, 160, 168, 189, 194, 194, 211, 230, 230, 236, 236, 246, 259, 259, 272, 273, 283, 319, 319, 320, 320, 357, 357, 394, 436, 436, 444, 503, 513, 513], "ζ = 1/3*": [29, 30, 40, 44, 55, 58, 60, 62, 64, 70, 78, 78, 81, 85, 88, 94, 96, 104, 111, 120, 121, 126, 130, 131, 134, 143, 147, 159, 160, 167, 192, 196, 202, 209, 217, 220, 228, 234, 248, 256, 259, 265, 277, 288, 312, 316, 321, 322, 370, 375, 383, 425, 434, 444, 508, 520, 521], "ζ = 1/2": [33, 37, 42, 47, 51, 53, 54, 62, 66, 68, 77, 82, 86, 88, 91, 93, 105, 106, 107, 116, 121, 125, 129, 133, 140, 143, 154, 154, 160, 161, 192, 197, 202, 206, 213, 220, 227, 239, 245, 256, 258, 265, 278, 290, 315, 319, 320, 322, 363, 379, 385, 422, 433, 445, 508, 522, 524]}, "(0, 0, ζ)": {"ζ = 0": [0, 0, 0, 53, 55, 59, 59, 66, 66, 70, 79, 79, 80, 80, 82, 90, 90, 105, 110, 117, 117, 131, 131, 131, 131, 135, 139, 160, 160, 168, 189, 194, 194, 211, 230, 230, 236, 236, 246, 259, 259, 272, 273, 283, 319, 319, 320, 320, 357, 357, 394, 436, 436, 444, 503, 513, 513], "ζ = 3/4*": [30, 30, 44, 48, 48, 57, 62, 63, 63, 73, 74, 74, 90, 90, 92, 96, 103, 103, 111, 114, 114, 126, 126, 126, 141, 141, 154, 160, 160, 167, 193, 193, 193, 216, 216, 217, 234, 236, 236, 258, 258, 268, 277, 291, 318, 318, 323, 323, 360, 360, 397, 430, 430, 442, 513, 518, 518], "ζ = 3/2": [28, 39, 39, 45, 45, 47, 62, 62, 70, 73, 73, 73, 76, 88, 88, 103, 103, 112, 113, 113, 119, 126, 133, 133, 143, 143, 150, 166, 166, 168, 192, 192, 203, 204, 204, 222, 226, 236, 236, 256, 256, 263, 277, 299, 321, 321, 326, 326, 362, 362, 397, 423, 423, 445, 522, 523, 523]}}, "density_of_states": {"bin_width_cm-1": 40, "percent_of_modes": [4, 17, 15, 13, 8, 10, 9, 5, 4, 5, 4, 2, 3, 2]}, "mean_frequency_cm-1": 200, "mean_frequency_by_element_cm-1": {"Ag": 107, "Cr": 344, "F": 235}, "debye_temperature_of_the_mean_frequency_K": 384, "widest_gap_cm-1": 58, "branch_groups": [{"branches": 30, "range_cm-1": [0, 170], "kinetic_energy_percent": {"Ag": 54, "F": 43}}, {"branches": 14, "range_cm-1": [188, 299], "kinetic_energy_percent": {"F": 93}}, {"branches": 4, "range_cm-1": [308, 326], "kinetic_energy_percent": {"F": 76, "Ag": 12, "Cr": 12}}, {"branches": 3, "range_cm-1": [357, 397], "kinetic_energy_percent": {"F": 83, "Ag": 17}}, {"branches": 3, "range_cm-1": [422, 445], "kinetic_energy_percent": {"F": 100}}, {"branches": 3, "range_cm-1": [503, 524], "kinetic_energy_percent": {"F": 52, "Cr": 48}}], "zero_point_energy_meV_per_atom": 37.2, "vibrational_free_energy_meV_per_atom": {"50 K": 36, "100 K": 32, "200 K": 12, "298 K": -18, "600 K": -151, "1000 K": -386}, "vibrational_entropy_J_per_K_mol_atoms": {"50 K": 5.0, "100 K": 12.6, "200 K": 24.8, "298 K": 33.4, "600 K": 49.9, "1000 K": 62.4}, "isochoric_heat_capacity_J_per_K_mol_atoms": {"50 K": 7.8, "100 K": 14.3, "200 K": 20.4, "298 K": 22.5, "600 K": 24.3, "1000 K": 24.7}, "isochoric_specific_heat_at_298_K_J_per_g_K": 0.462, "mean_on_site_force_constant_N_per_m": {"Ag": 109, "Cr": 465, "F": 79}, "rms_displacement_along_one_axis_at_298_K_Å": {"Ag": 0.136, "Cr": 0.111, "F": 0.172}, "rms_displacement_along_one_axis_at_0_K_Å": {"Ag": 0.046, "Cr": 0.043, "F": 0.076}, "rms_displacement_by_axis_at_298_K_Å": {"Ag": {"c": 0.128, "perpendicular to c": 0.14}, "Cr": {"c": 0.111, "perpendicular to c": 0.111}, "F": {"c": 0.173, "perpendicular to c": 0.171}}}, "structure": {"cell": {"a": 9.935, "c": 9.559}, "sites": [["Ag", "18f", 0.0439, 0.2529, 0.6555], ["Cr", "3a", 0, 0, 0], ["F", "18f", 0.02, 0.2286, 0.3974], ["F", "18f", 0.0451, 0.176, 0.8921]], "relaxed_in": "r²SCAN", "starting_structure": "a calculated one from the Alexandria database"}, "ground_state": {"method": "r²SCAN", "program": "dft", "energy_above_hull_meV_per_atom": 0, "magnetic_order": "ferrimagnetic"}, "notes_on_the_results": {"notes": ["The zone's boundary is listed only where a wave doubles the cell. The softest mode there has 53% of its kinetic energy on F and 39% on Ag. F moves furthest.", "It's calculated as a metal, without LO–TO splitting, so if the real crystal has a gap, the top of each band of modes may be too low.", "The remaining notes are on the crystal's structure and ground state.", "A non-collinear magnetic order, of which none was calculated, is likely to be lower."]}, "run_times": {"this_property": ["r²SCAN single point, 134 runs (spin-polarised): from 19 s (19 atoms, 160 k-points) to 7.0 min (38 atoms, 216 k-points) on 16 vCPUs (AMD EPYC), summing to 7.3 h.", "phonopy, phonon spectrum and thermal properties from given force constants (19 atoms): 2 s on 4 vCPUs (Intel Xeon).", "phonopy, phonon density of states from given force constants (19 atoms): 1 s on 4 vCPUs (Intel Xeon).", "phonopy, phonon dispersion from given force constants (19 atoms): 1 s on 4 vCPUs (Intel Xeon).", "Together these used 116 vCPU-hours."]}}